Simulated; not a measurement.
{"material": "amorphous Ba₀.₈Ga₀.₂O₀.₈N₀.₂ on 3C-SiC", "family": "amorphous insulators on silicon, germanium and other cubic channels", "design": {"channel": "3C-SiC", "host": "Ba", "guest": "Ga", "share": 0.2, "nitrogen": 0.2}, "what": "one cell of amorphous Ba₀.₈Ga₀.₂O₀.₈N₀.₂", "formula": "Ba40Ga10N10O40", "method": "Quenched from the melt with the learned potential PET-MAD, which also gave the vibrations, and relaxed with its cell in r²SCAN (our DFT code). The gap with vibrations is from one snapshot, so its difference from the gap at rest is noisy. A gap is at Γ. It passes over one filled level for every 20 anions, and up to as many empty ones that are spread over fewer than ten atoms. The optical permittivity is from r²SCAN in VASP.", "check_against_measurements": {"summary": "This method failed its check, against internal photoemission from one group on 12 channels and photoemission from seven groups on silicon. Between channels, a change in the insulator's conduction edge over the channel's valence edge was 0.68 eV off (root mean square), where 0.5 was allowed and predicting no change gives 0.70. A change of insulator was 0.69 eV off for electrons, against 0.64, and 0.87 for holes, against 0.92. Without silica, both were about twice as far off as predicting no change. Against internal photoemission, the conduction edges of insulators other than silica lay 0.5 eV too low on silicon, on average, and 0.5 eV too high on germanium. Barriers for holes were 0.7 eV too high on average, and Al₂O₃'s and HfO₂'s on silicon 0.9 to 2.3 eV too high. Nine of the alloy channels weren't compared, SiGe among them. The channel's gap, which the barrier for electrons subtracts, is unchecked, as are the density, the permittivity and the bonds.", "properties": {}}, "caveats": ["By our own rule, a cell is partly crystallised if its cations' strongest Bragg peak is over half a perfect crystal's. Glassy ones have 0.15 to 0.4 of it, and some lie between.", "The hybrid's gaps of these glasses can miss those of real films by about 2 eV either way. Silica's is 9.9 eV against a measured 8.9 (Afanas'ev and Stesmans, 2000)."], "quench_ps": 13.8, "partly_crystallised": false, "gap_ev": {"r2scan": 0.984, "hse06": 1.586, "dielectric_dependent_pbe0": 2.276, "dielectric_dependent_pbe0_with_vibrations": 2.19}, "cations": {"Ba": {"anions_around": 4.675, "median_bond_angstrom": 2.671}, "Ga": {"anions_around": 3.7, "median_bond_angstrom": 1.88}}, "largest_force_left_ev_angstrom": 0.03, "structure_from_learned_potential": {"lattice_angstrom": [[13.129, 0.0, 0.0], [0.0, 13.129, 0.0], [0.0, 0.0, 13.129]], "sites_fractional": [["Ba", 0.3594, 0.9016, 0.6392], ["O", 0.7865, 0.9976, 0.0531], ["N", 0.338, 0.0151, 0.1476], ["Ba", 0.403, 0.4677, 0.2969], ["Ba", 0.123, 0.0177, 0.5619], ["Ba", 0.2046, 0.7665, 0.3701], ["Ba", 0.1362, 0.5004, 0.2985], ["Ba", 0.0919, 0.6453, 0.7602], ["O", 0.5655, 0.673, 0.0029], ["O", 0.4304, 0.5799, 0.7013], ["O", 0.3474, 0.6366, 0.9076], ["Ba", 0.6141, 0.6287, 0.788], ["O", 0.0278, 0.1599, 0.0307], ["Ba", 0.3258, 0.4456, 0.8375], ["O", 0.9944, 0.109, 0.6519], ["Ba", 0.8598, 0.2438, 0.9715], ["Ba", 0.2247, 0.8727, 0.8723], ["N", 0.7233, 0.1906, 0.7871], ["Ba", 0.3446, 0.2725, 0.5357], ["Ba", 0.7965, 0.3678, 0.7284], ["O", 0.3582, 0.833, 0.4585], ["O", 0.5536, 0.9228, 0.0508], ["Ba", 0.7884, 0.7879, 0.6578], ["O", 0.2232, 0.0222, 0.7304], ["Ba", 0.6382, 0.0549, 0.9263], ["Ba", 0.7215, 0.812, 0.9971], ["Ga", 0.5577, 0.8828, 0.7591], ["O", 0.6877, 0.8709, 0.8142], ["Ba", 0.8693, 0.4076, 0.2231], ["Ba", 0.847, 0.0295, 0.7503], ["Ba", 0.8787, 0.6977, 0.2483], ["O", 0.8071, 0.2809, 0.3492], ["Ba", 0.422, 0.9902, 0.3591], ["Ga", 0.0825, 0.4045, 0.814], ["Ba", 0.8334, 0.1357, 0.4782], ["Ba", 0.2148, 0.1824, 0.314], ["O", 0.4085, 0.1975, 0.351], ["Ba", 0.2518, 0.5594, 0.5727], ["O", 0.237, 0.3505, 0.2156], ["N", 0.6932, 0.6082, 0.6103], ["Ba", 0.651, 0.4919, 0.0458], ["N", 0.4563, 0.2654, 0.7015], ["Ga", 0.3632, 0.6886, 0.7678], ["O", 0.1017, 0.7348, 0.9249], ["O", 0.5774, 0.186, 0.0646], ["Ba", 0.5472, 0.4431, 0.5985], ["Ba", 0.5281, 0.7266, 0.2091], ["Ga", 0.6647, 0.5391, 0.2949], ["O", 0.3854, 0.4532, 0.4815], ["N", 0.7804, 0.5091, 0.3859], ["Ga", 0.7854, 0.3787, 0.453], ["Ga", 0.4233, 0.9257, 0.0838], ["Ba", 0.0793, 0.1218, 0.8373], ["O", 0.1242, 0.4806, 0.9291], ["O", 0.8943, 0.3814, 0.543], ["Ba", 0.6738, 0.8909, 0.448], ["Ba", 0.4828, 0.6962, 0.5284], ["O", 0.8308, 0.419, 0.0409], ["O", 0.5942, 0.433, 0.2311], ["O", 0.2042, 0.9804, 0.331], ["Ga", 0.9759, 0.802, 0.9119], ["N", 0.2498, 0.7438, 0.7019], ["Ga", 0.7091, 0.6221, 0.4688], ["Ga", 0.4512, 0.7318, 0.9487], ["O", 0.1703, 0.1877, 0.4955], ["O", 0.7902, 0.9773, 0.5815], ["Ba", 0.2162, 0.6713, 0.0736], ["O", 0.7217, 0.6161, 0.1829], ["Ba", 0.9276, 0.5761, 0.5239], ["Ba", 0.9742, 0.9797, 0.0821], ["O", 0.9083, 0.773, 0.0347], ["Ba", 0.3603, 0.1408, 0.8109], ["N", 0.9818, 0.3102, 0.823], ["Ba", 0.5633, 0.2954, 0.8722], ["O", 0.3718, 0.8, 0.0486], ["O", 0.6795, 0.3122, 0.5246], ["O", 0.3182, 0.2753, 0.9537], ["Ba", 0.1505, 0.3152, 0.0426], ["O", 0.5645, 0.8549, 0.618], ["O", 0.0131, 0.9387, 0.893], ["Ba", 0.0497, 0.293, 0.6073], ["O", 0.9975, 0.5585, 0.1832], ["O", 0.1004, 0.6119, 0.4568], ["O", 0.6474, 0.4536, 0.8391], ["N", 0.4573, 0.7929, 0.8172], ["Ba", 0.4045, 0.2142, 0.1208], ["O", 0.6728, 0.0783, 0.3891], ["N", 0.1649, 0.4445, 0.7053], ["Ba", 0.6046, 0.2561, 0.3441], ["O", 0.5074, 0.0162, 0.77], ["O", 0.8111, 0.7278, 0.445], ["Ba", 0.6046, 0.1389, 0.6383], ["O", 0.5615, 0.8912, 0.2799], ["O", 0.2804, 0.621, 0.2605], ["N", 0.5874, 0.6273, 0.3807], ["Ba", 0.6562, 0.0379, 0.1876], ["O", 0.914, 0.7364, 0.8028], ["Ga", 0.2267, 0.9451, 0.1988], ["Ba", 0.9521, 0.5649, 0.9941], ["O", 0.1473, 0.8434, 0.1596]]}, "structure_after_r2scan": {"lattice_angstrom": [[13.265, -0.021, 0.013], [-0.021, 13.099, 0.211], [0.013, 0.211, 13.089]], "sites_fractional": [["Ba", 0.3493, 0.904, 0.6427], ["O", 0.79, 0.9982, 0.0459], ["N", 0.3595, 0.0196, 0.1276], ["Ba", 0.4033, 0.475, 0.2981], ["Ba", 0.1118, 0.0172, 0.5833], ["Ba", 0.2011, 0.772, 0.3584], ["Ba", 0.1362, 0.4984, 0.3042], ["Ba", 0.0871, 0.6517, 0.758], ["O", 0.5729, 0.6679, 0.9972], ["O", 0.4245, 0.5853, 0.6966], ["O", 0.3552, 0.6307, 0.9108], ["Ba", 0.6073, 0.6257, 0.784], ["O", 0.0306, 0.1587, 0.039], ["Ba", 0.323, 0.4458, 0.8343], ["O", 0.9897, 0.1157, 0.6641], ["Ba", 0.8597, 0.2402, 0.9751], ["Ba", 0.2161, 0.8762, 0.8886], ["N", 0.7211, 0.1866, 0.7902], ["Ba", 0.3409, 0.2674, 0.5344], ["Ba", 0.7958, 0.3643, 0.7301], ["O", 0.3413, 0.8328, 0.4627], ["O", 0.5698, 0.907, 0.0561], ["Ba", 0.7902, 0.7859, 0.6636], ["O", 0.2197, 0.0297, 0.7413], ["Ba", 0.6369, 0.0531, 0.9269], ["Ba", 0.7293, 0.8058, 0.9872], ["Ga", 0.5539, 0.8859, 0.7549], ["O", 0.6841, 0.8716, 0.806], ["Ba", 0.8644, 0.4084, 0.2251], ["Ba", 0.8452, 0.025, 0.7618], ["Ba", 0.8761, 0.6929, 0.243], ["O", 0.8125, 0.2831, 0.3603], ["Ba", 0.415, 0.9835, 0.3538], ["Ga", 0.08, 0.4095, 0.817], ["Ba", 0.8426, 0.1338, 0.4849], ["Ba", 0.2151, 0.1784, 0.3163], ["O", 0.4097, 0.1865, 0.3592], ["Ba", 0.2504, 0.5686, 0.5714], ["O", 0.2395, 0.3506, 0.2211], ["N", 0.6821, 0.6201, 0.6051], ["Ba", 0.6503, 0.4846, 0.0454], ["N", 0.456, 0.2653, 0.6986], ["Ga", 0.3606, 0.6904, 0.7705], ["O", 0.0949, 0.7265, 0.9271], ["O", 0.5816, 0.1839, 0.0629], ["Ba", 0.5419, 0.4442, 0.5945], ["Ba", 0.5424, 0.729, 0.2025], ["Ga", 0.6613, 0.5325, 0.2959], ["O", 0.3744, 0.4512, 0.4815], ["N", 0.776, 0.5101, 0.3887], ["Ga", 0.7855, 0.3802, 0.4594], ["Ga", 0.4385, 0.9212, 0.0747], ["Ba", 0.077, 0.1269, 0.8473], ["O", 0.1242, 0.4802, 0.9325], ["O", 0.8946, 0.3871, 0.5482], ["Ba", 0.6794, 0.8951, 0.4511], ["Ba", 0.4849, 0.7057, 0.5245], ["O", 0.8287, 0.4137, 0.0403], ["O", 0.5923, 0.4248, 0.2352], ["O", 0.2035, 0.9773, 0.293], ["Ga", 0.9748, 0.8003, 0.9221], ["N", 0.2447, 0.7465, 0.712], ["Ga", 0.7041, 0.6253, 0.4635], ["Ga", 0.4578, 0.7281, 0.9476], ["O", 0.1631, 0.181, 0.4977], ["O", 0.8021, 0.9711, 0.5868], ["Ba", 0.2229, 0.6658, 0.0661], ["O", 0.7211, 0.6077, 0.1814], ["Ba", 0.9248, 0.5818, 0.5169], ["Ba", 0.9757, 0.9757, 0.0882], ["O", 0.9121, 0.772, 0.0489], ["Ba", 0.3616, 0.139, 0.818], ["N", 0.9822, 0.3128, 0.8271], ["Ba", 0.5613, 0.2931, 0.8695], ["O", 0.3841, 0.7945, 0.0502], ["O", 0.6792, 0.3133, 0.5305], ["O", 0.3228, 0.2804, 0.9567], ["Ba", 0.154, 0.3161, 0.0486], ["O", 0.5519, 0.8732, 0.6114], ["O", 0.0096, 0.9375, 0.8959], ["Ba", 0.0504, 0.2982, 0.6105], ["O", 0.9983, 0.5503, 0.1864], ["O", 0.0978, 0.6225, 0.4524], ["O", 0.6472, 0.4496, 0.8381], ["N", 0.4583, 0.7912, 0.8145], ["Ba", 0.4135, 0.2209, 0.1239], ["O", 0.6905, 0.0777, 0.3832], ["N", 0.1597, 0.4532, 0.7062], ["Ba", 0.6086, 0.25, 0.352], ["O", 0.5053, 0.0179, 0.776], ["O", 0.8076, 0.7298, 0.4337], ["Ba", 0.6026, 0.1369, 0.6398], ["O", 0.5611, 0.8903, 0.289], ["O", 0.2735, 0.6229, 0.2573], ["N", 0.5809, 0.6192, 0.3772], ["Ba", 0.6611, 0.0345, 0.1863], ["O", 0.9014, 0.7369, 0.821], ["Ga", 0.2387, 0.9552, 0.1621], ["Ba", 0.9529, 0.562, 0.9953], ["O", 0.1632, 0.8675, 0.096]]}, "run_times": ["r²SCAN and HSE06 on the channel's crystal in our DFT code (8 atoms): 9 s on 16 vCPUs (AMD EPYC).", "melt, quench and vibrations of the glass with PET-MAD, 6 runs (100 atoms): 781 to 1,252 s each on 4 vCPUs (Intel Xeon).", "r²SCAN relaxation of the glass in our DFT code, 5 runs (100 atoms): 362 to 1,220 s each on 16 vCPUs (AMD EPYC, Intel Xeon).", "levels of the glass in our DFT code, once with HSE06 and twice with dielectric-dependent PBE0, 5 runs (100 atoms): 340 to 682 s each on 16 vCPUs (AMD EPYC, Intel Xeon).", "r²SCAN relaxation of the glass in our DFT code, with no result: 716 s on 16 vCPUs (Intel Xeon).", "melt and quench of the insulator on the channel with PET-MAD, 10 runs (228 atoms): 716 to 1,786 s each on 16 vCPUs (AMD EPYC, Intel Xeon).", "r²SCAN relaxation of the stack in our DFT code, 10 runs (228 atoms): 194 to 569 s each on 16 vCPUs (Intel Xeon)."]}